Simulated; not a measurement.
{"property": "adsorption energy beyond DFT", "adsorbate": "HCl", "adsorbate_name": "hydrogen chloride", "adsorbate_formula": "HCl", "surface": "W(110), with half a layer of O in threefold hollows (2×1)", "series": ["Adsorption of the hydrides of Si, P, S and Cl on W(110), with half a layer of O in threefold hollows (2×1), changing the element", "Adsorption of the hydrogen halides on W(110), with half a layer of O in threefold hollows (2×1), changing the halogen", "Adsorption of chlorinating gases on W(110), with half a layer of O in threefold hollows (2×1), changing the gas", "Adsorption of HCl on metals with adsorbed O, changing the metal, with its usual cover of O"], "definition": "The energy of the slab with one adsorbate, less those of the relaxed clean slab and the free adsorbate, so that a negative one means binding. It has no zero-point, thermal or spin–orbit term.", "slab": "The slab was cut from the bulk crystal, with 4 atomic layers. The lowest 2 are held at the bulk's places. Its cell has 64 W and 8 O, and one adsorbate on one side, which is 0.88 per nm².", "structures": "A value beyond DFT is from single points on r²SCAN+rVV10's lattice and structures, and not at its own minimum. The structure with the adsorbate is the lowest found in which it stays whole, from poses that learned potentials proposed. Its Cl is near enough to the surface's W for a long or partial bond. It donates 1 hydrogen bond.", "methods": {"RPA": "Exact exchange and the RPA's correlation on PBEsol's orbitals, with PAW, cutoffs of 570 eV for the orbitals and 200 eV for the response, and the DFT code's own corrections for that cutoff and for the mesh. It takes the whole slab, without spin, in a cell 22 Å high, with a shifted 2×2 mesh, and the free adsorbate in a box. The slab has Fermi–Dirac smearing of 0.1 eV.", "the functionals": "Plane-wave PAW DFT, with a dipole correction and Gaussian smearing of 0.2 eV, extrapolated to none. r²SCAN+rVV10 relaxed the slabs at a cutoff of 570 eV with a Γ-centred 3×3 mesh. rev-vdW-DF2 and vdW-DF2 each relaxed the lowest structure and its references again, with no search of its own (so a looser form may be lower in it) and with the slab scaled to its own lattice, at 510 eV (570 for vdW-DF2). The free adsorbate is in a box, at Γ with 0.01 eV of smearing. The DFT code's cutoffs are the middle of a smooth edge, and its single points have its search for lower electronic states. The slab's runs have no spin."}, "known_errors": {"beyond DFT": "This sort of face and adsorbate is unchecked against measurements. Against 16 measured energies of NH₃ and small organic molecules on Cu, Ag, Au and Pt, RPA erred by 0.12 eV (18%) on average, and missed our marks for changes between like cases; r²SCAN+rVV10 erred by 0.22 eV (31%) in the same cases. In tests of convergence alone, a finer mesh or a higher response cutoff moved the RPA by 0.01 eV (1%) on average.", "the functionals": "This sort of face wasn't checked against measurements. On others r²SCAN+rVV10 mostly bound small adsorbates too strongly, with mean errors of 23% for atoms, radicals and CO on bare metals, 31% for other molecules there and 41% on bare conducting compounds. Against the RPA on its own structures, on Cu, Ru, Mo and TiN, r²SCAN+rVV10 bound molecules more strongly by 0.42 eV on average (44%, in 38 cases), and atoms and radicals by 0.45 eV (12%, in 17). rev-vdW-DF2 did so by 21% and 13%. In 70 random cases, two searches that were at least as thorough as this one differed by over 0.05 eV in five (by up to 1.2 eV, or about 50%), and in a sixth only one of them found a minimum with the molecule whole. So a lower structure is missed in a few per cent or more. In 25 cases, 1.3 to 2 times the area moved the energy by 0.02 eV on average (1%), and 0.19 at most. On ten metallic faces two more held layers moved CO's and O's energies by 0.06 eV on average (2%), and by 0.13 at most."}, "notes": ["In r²SCAN+rVV10 the search also met a lower product of a reaction, so the whole adsorbate is at best metastable."], "adsorption_energy_eV": {"RPA": -0.2, "r²SCAN+rVV10": -0.35, "rev-vdW-DF2": -0.29, "vdW-DF2": -0.26}, "agreement": "All the methods agree on the sign.", "structure": {"about": "In Å, from the slab's nearest atom, with z along the outward normal.", "cell_ang": [[10.951, 0.0, 0.0], [-3.65, 10.325, 0.0], [0.0, 0.0, 25.0]], "adsorbate": ["Cl -2.09 -0.97 1.96", "H -0.98 -0.40 1.61"], "nearest_atoms_of_the_slab": ["O 0.00 0.00 0.00", "W -1.49 -0.85 -1.20", "O 0.87 -2.60 -0.02", "O -0.95 2.56 -0.02", "O -4.60 -2.60 -0.02", "W 1.38 -0.95 -1.16", "W -4.11 -0.95 -1.17", "W 0.47 1.64 -1.17", "W -2.38 1.74 -1.22", "O -5.52 -0.02 -0.02"]}, "run_times": ["the RPA on PBEsol's orbitals, in the DFT code, 2 runs (72 to 74 atoms): 228 to 235 s each on one H100.", "the RPA on PBEsol's orbitals, in the DFT code (2 atoms): 21 s on one H200."]}